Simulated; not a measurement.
{"formula": "CsAu(NH3)", "space_group": "C2/c", "property": "spin–orbit splittings at the band edges", "method": {"name": "r²SCAN with spin–orbit coupling", "program": "dft", "known_error": "In our tests on 11 semiconductors with no atom heavier than tellurium, r²SCAN's split-off energies were typically 5% under the measured ones (in Carrier and Wei, arXiv:cond-mat/0403409), while its gaps are usually too narrow, and its spin splittings have had only one test against measurement (Sakano et al., arXiv:1205.3005)."}, "notes": ["The bands, and so the gap, were made self-consistent with spin–orbit coupling, with no atom moved.", "The crystal has an inversion, which with time reversal keeps every level twofold, so no band's spins are split.", "Coordinates of k are in the reciprocal axes of the conventional cell."], "values": {"r²SCAN_gap_without_the_coupling_eV": 1.09, "r²SCAN_gap_with_the_coupling_eV": 1.06, "valence_top_at": "zone-boundary point k = (0.5, 0.5, −0.5)", "conduction_bottom_at": "near k = (0.33, 0.33, −0.67)", "valence_spin_splitting_meV": 0, "valence_spin_splitting_coefficient_α_eV_Å": 0, "conduction_spin_splitting_meV": 0, "conduction_spin_splitting_coefficient_α_eV_Å": 0}, "structure": {"cell": {"a": 7.623, "b": 7.007, "c": 16.654, "beta": 103.5}, "sites": [["Cs", "8f", 0.0717, 0.1258, 0.3949], ["Au", "8f", 0.102, 0.3753, 0.951], ["N", "8f", 0.2222, 0.519, 0.2489], ["H", "8f", 0.1695, 0.4542, 0.7991], ["H", "8f", 0.2466, 0.376, 0.2493], ["H", "8f", 0.1207, 0.4554, 0.6975]], "relaxed_in": "r²SCAN", "starting_structure": "a measured one from the Crystallography Open Database"}, "ground_state": {"method": "r²SCAN", "program": "dft", "energy_above_hull_meV_per_atom": 12, "magnetic_order": "none"}, "notes_on_the_results": {"notes": ["Without the coupling, neither edge is a threefold level that lies clear of the other bands, so no split-off energy is given.", "The remaining notes are on the crystal's structure and ground state.", "At its size, the gap in r²SCAN is typically 20 to 40% too narrow, by our tests, and can be under half the real one."]}, "run_times": {"this_property": ["r²SCAN+SOC single point with band energies (24 atoms, 24 k-points, with a search for the band edges over many further k-points): 39 s on 16 vCPUs (AMD EPYC)."]}}